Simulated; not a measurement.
{"formula": "PbThF6", "space_group": "P2/c", "property": "band gap", "method": {"name": "HSE06, without phonons or spin–orbit coupling, but for the values that name the coupling", "program": "dft", "known_error": "In our tests on ten halides of Tl or Pb, HSE06 without spin–orbit coupling missed the measured gap by 0.3 eV on average, either way."}, "notes": ["The change that spin–orbit coupling makes to the gap is from HSE06 made self-consistent with it.", "In our tests on five halides of Tl or Pb, HSE06's gap with the coupling was 0.4 to 1.0 eV narrower than the measured one.", "Coordinates of k are in the reciprocal axes of the conventional cell."], "caution": "The crystal's structure or ground state is in some doubt; see the notes after the results.", "structure": {"cell": {"a": 6.878, "b": 5.253, "c": 8.007, "beta": 120.6}, "sites": [["Pb", "2e", 0, 0.0164, 0.25], ["Th", "2f", 0.5, 0.4716, 0.25], ["F", "4g", 0.181, 0.3266, 0.6968], ["F", "4g", 0.2434, 0.1588, 0.0839], ["F", "4g", 0.3872, 0.2881, 0.4668]], "relaxed_in": "r²SCAN+rVV10", "starting_structure": "a guess, made by putting other elements into another crystal's structure, and relaxing or resizing it with learned potentials"}, "values": {"band_gap_eV": 7.14, "gap_type": "indirect", "valence_top_at": "zone-boundary point k = (0.5, 0.5, 0)", "conduction_bottom_at": "zone-boundary point k = (0.5, 0, 0)", "least_direct_gap_eV": 7.28, "least_direct_gap_at": "zone-boundary point k = (0.5, 0, 0)", "band_gap_with_spin_orbit_eV": 6.57, "least_direct_gap_with_spin_orbit_eV": 6.61}, "ground_state": {"method": "r²SCAN+rVV10", "program": "dft", "energy_above_hull_meV_per_atom": 46, "band_gap_eV": 6.18, "band_gap_with_spin_orbit_eV": 5.61, "magnetic_order": "none"}, "notes_on_the_results": {"notes": ["The remaining notes are on the crystal's structure and ground state.", "The crystal lies 46 meV per atom above another structure of this formula, one from our own calculations in space group Pc."]}, "run_times": {"this_property": ["HSE06 single point with band energies, 2 runs (16 atoms): 15 s (24 k-points, bands at 5 k-points) and 19 s (18 k-points, bands at 3 k-points) on 16 vCPUs.", "HSE06+SOC single point with band energies (16 atoms, 18 k-points, bands at 3 k-points): 73 s on 16 vCPUs (AMD EPYC).", "Together these used 29 vCPU-minutes."]}}